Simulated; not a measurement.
{"material": "amorphous Zr₈₄La₁₆ oxide", "family": "amorphous high-κ oxides", "design": {"base": "Zr", "second": "La", "second_percent": 16, "third": null, "third_percent": 0, "fourth": null, "fourth_percent": 0, "nitrogen": 0}, "nominal_atomic_percent": {"La": 5.48, "O": 65.75, "Zr": 28.77}, "method": "One cell of this glass, which learned potentials quenched from the melt and DFT then relaxed. One cell's values scatter about the glass's. Springs kept the hot anions from pairing. So fast a quench leaves more disorder than a real glass has, and the composition may really crystallise or unmix. VASP then calculated the cells in r²SCAN+rVV10 at one k-point, without spin. A cell counts as relaxed if no force is over 0.15 eV/Å. A learned potential proposes how the ions follow a strain or a field, and directions in which it slides are pinned. That can leave one cell's modulus a fifth too high. The moduli are Voigt's averages, an upper bound. Neighbours are counted within 1.32 times the cation's usual distance to its three nearest anions, and their means are over the cations. The mean bond length averages each kind of bond's median. The formation energy is from the elements' crystals and molecules, whose runs had their own cutoff and k-meshes, with no correction. The electrons' responses are plain r²SCAN's. The spectrum is of independent electrons on a finer mesh, with the empty bands raised by HSE06's shift. Tauc's line is fitted where α is 30,000 to 200,000 per cm, and no gap is given where it ends well below the cells' lowest transitions. The index is at 633 nm, from ε∞ in a finite field, with that spectrum's dispersion.", "check_against_measurements": {"summary": "Against measurements on dense films and bulk glasses of oxides and oxynitrides, this method's mean error, and its root-mean-square error in a change, were: density 1% low and 5% (45 cases); Young's modulus 18% low and 21% (29 cases); index 1% high and 3% (34 cases); dielectric constant κ 3% low and 37% (76 cases); Tauc gap 13% low and 23% (31 cases, and 1 with no value). Over amorphous materials of all sorts, they were 1% high and 2% for 50 bond lengths, and 1% high and 13% for 53 coordination numbers. No formation energy or thermal conductivity was compared.", "properties": {"density": {"bar": "met", "least_change_taken_as_resolved": "12%"}, "Young's modulus": {"bar": "missed, with an error in a change of 21% (23% among films), against a bar of 11% and 64% for predicting no change", "least_change_taken_as_resolved": "26%"}, "refractive index": {"bar": "missed, with an error in a change of 4.1% among films, against a bar of 3.5% and 19% for predicting no change", "least_change_taken_as_resolved": "7%"}, "dielectric constant κ": {"bar": "missed, with an error in a change of 37% (45% among films), against a bar of 15% and 90% for predicting no change", "least_change_taken_as_resolved": "57%"}, "Tauc gap": {"bar": "missed, with an error in a change of 23%, against a bar of 9% and 39% for predicting no change", "least_change_taken_as_resolved": "26%"}, "mean bond length": {"bar": "missed, with an error in a change of 2.7% among films, against a bar of 2% and 22% for predicting no change", "least_change_taken_as_resolved": "4%"}, "mean coordination number": {"bar": "missed, with an error in a change of 13% (15% among films), against a bar of 10% and 69% for predicting no change", "least_change_taken_as_resolved": "17%"}}}, "known_limit": "In the comparison with measurements, five of nine films with much La or Zr had a calculated κ of 1.6 to 1.8 times the measured one, though two of LaLuO₃ had a third too little. So a rise in κ that comes from adding either may not be real.", "atoms_in_the_cell": {"La": 6, "O": 67, "Zr": 29}, "density_g_per_cm3": 5.765, "youngs_modulus_gpa": 115.208, "mean_coordination": 6.657, "mean_bond_length_angstrom": 2.199, "formation_energy_ev_per_atom": -3.691, "bulk_modulus_gpa": 121.121, "shear_modulus_gpa": 42.941, "failures": [], "structure_from_the_learned_potential": {"cubic_cell_side_angstrom": 10.966, "positions_angstrom": {"La": [[6.62, 0.929, 4.486], [1.522, 3.784, 0.943], [8.333, 6.359, 8.34], [7.089, 6.132, 1.539], [4.993, 4.399, 9.723], [0.849, 9.0, 1.668]], "O": [[9.768, 9.9, 2.47], [2.83, 4.995, 10.299], [10.125, 2.629, 8.134], [8.361, 5.617, 10.598], [7.998, 2.183, 10.094], [7.298, 9.997, 3.087], [0.128, 4.647, 10.191], [3.406, 5.139, 2.092], [0.542, 2.073, 3.535], [4.575, 5.172, 7.405], [3.543, 8.39, 10.452], [3.871, 10.752, 0.406], [3.483, 4.505, 4.92], [9.108, 8.284, 10.944], [1.26, 1.919, 9.775], [9.618, 7.211, 2.225], [10.291, 5.39, 7.38], [5.345, 2.091, 10.271], [6.486, 7.201, 6.76], [6.111, 3.936, 1.235], [10.468, 2.218, 0.945], [2.353, 9.845, 5.556], [1.314, 5.084, 3.577], [9.959, 7.449, 5.092], [5.258, 6.307, 10.95], [6.172, 3.301, 7.918], [5.342, 1.327, 6.589], [4.618, 10.5, 3.435], [3.455, 2.558, 8.294], [5.653, 5.585, 3.38], [8.81, 8.599, 7.81], [2.443, 6.862, 8.385], [6.318, 8.51, 1.309], [1.45, 3.842, 6.937], [10.68, 10.086, 5.081], [5.024, 10.935, 8.818], [10.522, 0.156, 8.4], [6.5, 8.623, 9.225], [8.101, 1.922, 2.498], [1.195, 7.671, 3.64], [0.62, 8.76, 7.628], [5.418, 1.802, 2.461], [1.237, 6.759, 0.864], [8.352, 5.29, 3.772], [2.476, 0.007, 8.286], [7.791, 0.14, 7.904], [10.656, 7.031, 9.364], [9.429, 10.769, 10.688], [7.222, 7.693, 4.067], [4.008, 8.826, 7.638], [3.765, 7.8, 2.367], [4.53, 7.382, 4.858], [8.528, 1.914, 5.759], [0.191, 1.495, 6.054], [3.157, 2.22, 0.692], [5.573, 9.854, 5.795], [10.22, 4.673, 1.9], [1.885, 10.799, 2.774], [3.03, 2.532, 3.337], [6.711, 10.943, 0.344], [10.417, 4.008, 4.712], [0.947, 9.421, 10.301], [5.801, 3.338, 4.829], [7.902, 4.844, 6.489], [8.159, 10.065, 5.615], [2.209, 6.806, 5.815], [2.708, 1.561, 5.861]], "Zr": [[3.957, 10.756, 6.724], [9.471, 0.346, 6.629], [8.891, 8.996, 4.091], [3.357, 6.617, 0.546], [3.425, 1.214, 9.914], [6.862, 9.186, 7.302], [9.504, 3.667, 6.474], [2.267, 8.869, 8.876], [4.017, 6.978, 6.818], [1.303, 0.389, 4.629], [5.446, 8.724, 3.407], [4.571, 3.29, 6.514], [6.876, 5.858, 4.988], [3.591, 0.811, 2.18], [10.025, 1.627, 10.009], [6.479, 1.477, 8.608], [4.766, 3.759, 3.045], [2.943, 6.463, 3.766], [1.348, 1.921, 7.735], [9.832, 2.855, 2.738], [6.81, 2.066, 0.869], [10.354, 5.978, 3.635], [1.639, 3.507, 4.787], [5.364, 9.381, 10.623], [10.107, 9.214, 9.303], [10.176, 6.278, 0.273], [0.839, 8.315, 5.689], [8.222, 9.774, 1.108], [0.932, 5.457, 8.569]]}}, "structure_relaxed_by_dft": {"cubic_cell_side_angstrom": 10.944, "positions_angstrom": {"La": [[6.644, 0.935, 4.473], [1.514, 3.774, 0.981], [8.322, 6.333, 8.319], [7.061, 6.138, 1.537], [4.953, 4.368, 9.724], [0.879, 9.019, 1.655]], "O": [[9.76, 9.875, 2.46], [2.773, 5.014, 10.24], [10.148, 2.643, 8.16], [8.335, 5.602, 10.571], [7.981, 2.174, 10.067], [7.283, 9.96, 3.083], [0.113, 4.627, 10.201], [3.403, 5.125, 2.054], [0.537, 2.083, 3.536], [4.542, 5.148, 7.408], [3.528, 8.39, 10.426], [3.846, 10.731, 0.412], [3.481, 4.508, 4.911], [9.09, 8.259, 10.911], [1.276, 1.873, 9.786], [9.552, 7.207, 2.236], [10.288, 5.365, 7.389], [5.348, 2.075, 10.254], [6.458, 7.158, 6.727], [6.095, 3.935, 1.229], [10.424, 2.239, 0.969], [2.346, 9.823, 5.544], [1.329, 5.062, 3.535], [9.931, 7.409, 5.099], [5.225, 6.296, 10.906], [6.163, 3.296, 7.906], [5.334, 1.332, 6.548], [4.599, 10.491, 3.442], [3.453, 2.547, 8.285], [5.6, 5.619, 3.356], [8.801, 8.573, 7.781], [2.451, 6.869, 8.358], [6.301, 8.493, 1.296], [1.458, 3.834, 6.933], [10.653, 10.06, 5.064], [5.012, 10.911, 8.792], [10.498, 0.16, 8.38], [6.491, 8.589, 9.194], [8.082, 1.897, 2.503], [1.163, 7.649, 3.63], [0.611, 8.752, 7.617], [5.425, 1.811, 2.474], [1.222, 6.756, 0.881], [8.331, 5.219, 3.736], [2.468, 0.009, 8.247], [7.768, 0.119, 7.878], [10.652, 7.012, 9.354], [9.402, 10.752, 10.67], [7.205, 7.637, 4.049], [4.012, 8.818, 7.605], [3.733, 7.797, 2.347], [4.479, 7.4, 4.845], [8.53, 1.896, 5.746], [0.184, 1.5, 6.053], [3.194, 2.258, 0.686], [5.566, 9.82, 5.746], [10.201, 4.681, 1.905], [1.888, 10.807, 2.767], [3.029, 2.543, 3.322], [6.694, 10.926, 0.344], [10.415, 4.027, 4.715], [0.948, 9.407, 10.274], [5.834, 3.434, 4.831], [7.914, 4.806, 6.479], [8.139, 10.016, 5.595], [2.19, 6.783, 5.799], [2.7, 1.57, 5.838]], "Zr": [[3.949, 10.734, 6.678], [9.452, 0.306, 6.61], [8.866, 8.94, 4.063], [3.328, 6.621, 0.527], [3.413, 1.212, 9.902], [6.849, 9.141, 7.265], [9.525, 3.646, 6.487], [2.269, 8.871, 8.842], [4.007, 6.958, 6.804], [1.288, 0.393, 4.624], [5.426, 8.708, 3.43], [4.563, 3.291, 6.504], [6.864, 5.762, 4.968], [3.603, 0.824, 2.182], [10.014, 1.638, 10.015], [6.473, 1.467, 8.588], [4.756, 3.776, 3.025], [2.929, 6.456, 3.745], [1.346, 1.903, 7.737], [9.787, 2.872, 2.775], [6.805, 2.061, 0.869], [10.356, 5.968, 3.624], [1.643, 3.502, 4.791], [5.357, 9.362, 10.595], [10.088, 9.196, 9.286], [10.144, 6.265, 0.278], [0.823, 8.284, 5.686], [8.211, 9.744, 1.104], [0.962, 5.435, 8.587]]}}, "run_times": ["melt and quench on the learned potential PET-MAD-S 1.6 (with VASP's single points, to correct its pressure), 6 runs (97 to 102 atoms): 4,943 to 9,988 s each on 4 vCPUs (AMD EPYC, Intel Xeon).", "r²SCAN+rVV10 relaxation in VASP, 6 runs (97 to 102 atoms): 431 to 1,750 s each on 16 vCPUs (AMD EPYC).", "r²SCAN response to a field in VASP, 4 runs (97 to 102 atoms): 2,412 to 4,859 s each on 16 vCPUs (AMD EPYC, Intel Xeon).", "r²SCAN+rVV10 force constants in VASP, 4 runs (97 to 102 atoms): 529 to 1,660 s each on 16 vCPUs (AMD EPYC, Intel Xeon).", "r²SCAN+rVV10 elastic constants in VASP, 6 runs (97 to 102 atoms): 926 to 1,815 s each on 16 vCPUs (AMD EPYC).", "HSE06 levels in VASP, 4 runs (97 to 102 atoms): 230 to 502 s each on 16 vCPUs (AMD EPYC).", "r²SCAN optical spectrum in VASP, 4 runs (97 to 102 atoms): 1,069 to 1,736 s each on 16 vCPUs (AMD EPYC).", "r²SCAN response to a field in VASP (again, by damped steps, as the Born charges had missed their sum rule) (97 atoms): 3,254 s on 16 vCPUs (AMD EPYC)."]}